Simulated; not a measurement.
{"formula": "LuPd3", "space_group": "Pm-3m", "property": "relaxed structure and ground state", "method": {"name": "RPBE", "program": "dft", "in_general": "The crystal is relaxed with density functional theory in a plane-wave PAW code, using RPBE, a GGA functional, with spin. DFT starts from a learned potential's guess (PET-MAD or PET-OMat) where that lies near the starting structure, and from the starting structure too where the guess goes far. A few collinear magnetic orders are tried wherever a moment survives, and the relaxation keeps the starting symmetry unless such an order lowers it. All this is at 0 K, for perfectly ordered crystals, without zero-point energy, spin–orbit coupling, a Hubbard U or long-range dispersion forces."}, "values": {"volume_Å3_per_atom": 17.63, "density_g_per_cm3": 11.64, "formation_energy_eV_per_atom": -0.86, "band_gap_eV": 0.0, "magnetic_order": "none"}, "structure": {"cell": {"a": 4.131}, "sites": [["Lu", "1a", 0, 0, 0], ["Pd", "3c", 0, 0.5, 0.5]], "relaxed_in": "RPBE", "starting_structure": "a measured one from the Crystallography Open Database", "before_relaxation": {"space_group": "Pm-3m", "cell": {"a": 4.029}, "sites": [["Lu", "1a", 0, 0, 0], ["Pd", "3c", 0, 0.5, 0.5]]}}, "measured": ["Measured at an unlisted temperature: a = 4.029 Å (Erdmann and Keller, Journal of Solid State Chemistry 7, 40, 1973; COD 1523562). The relaxed volume is 7.8% larger."], "notes_on_the_results": {"notes": ["Relaxed LuPd₃: space group Pm-3m, 4 atoms in the primitive cell, 17.63 Å³ per atom, 11.64 g/cm³", "Neighbours: Lu has 12 Pd at 2.92 Å [cuboctahedron]. Pd has 4 Lu at 2.92 Å and 8 Pd at 2.92 Å [cuboctahedron].", "Formation energy: −0.860 eV per atom, from hcp Lu (space group P6_3/mmc) and fcc Pd (space group Fm-3m, ferromagnetic in RPBE, unlike the real metal).", "Magnetism: no moments. No lower state came from starting with parallel spins.", "Band gap (RPBE): none, so it is a metal. The density of states at the Fermi level, averaged over about 0.1 eV, is 0.57 per eV per atom."]}, "run_times": {"this_calculation": ["RPBE single point, 4 runs (4 atoms): from 3 s (128 k-points, spin-polarised) to 5 s (500 k-points, spin-polarised, light settings) on 4 vCPUs (AMD EPYC), summing to 15 s.", "RPBE relaxation, 2 runs (4 atoms): 4 s (9×9×9 k-mesh, 5 steps) and 11 s (3,456 k-points, 4 steps) on 4 vCPUs (AMD EPYC).", "RPBE single point with band energies (4 atoms, 686 k-points, bands at 118 k-points): 5 s on 4 vCPUs (AMD EPYC).", "Together these used 2.3 vCPU-minutes."]}}